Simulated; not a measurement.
{"material": "amorphous Ta₅₆Pb₂₉Ti₈Ge₇ oxide", "family": "optical oxide films and glasses", "design": {"base": "Ta", "second": "Ti", "second_percent": 8, "third": "Pb", "third_percent": 29, "fourth": "Ge", "fourth_percent": 7}, "nominal_atomic_percent": {"Ge": 2.34, "O": 66.56, "Pb": 9.7, "Ta": 18.73, "Ti": 2.68}, "method": "One cell of this glass, which learned potentials quenched from the melt and DFT then relaxed. One cell's values scatter about the glass's. Springs kept the hot anions from pairing. So fast a quench leaves more disorder than a real glass has, and the composition may really crystallise or unmix. VASP then calculated the cells in r²SCAN+rVV10 at one k-point, without spin. A learned potential proposes how the ions follow a strain or a field, and directions in which it slides are pinned. That can leave one cell's modulus a fifth too high. The moduli are Voigt's averages, an upper bound. Neighbours are counted within 1.32 times the cation's usual distance to its three nearest anions, and their means are over the cations. The mean bond length averages each kind of bond's median. The formation energy is from the elements' crystals and molecules, with no correction. The electrons' responses are plain r²SCAN's. The spectrum is of independent electrons on a finer mesh, with the empty bands raised by HSE06's shift. Tauc's line is fitted where α is 30,000 to 200,000 per cm, and no gap is given where it ends well below the cells' lowest transitions. The index is at 633 nm, from ε∞ in a finite field, with that spectrum's dispersion.", "check_against_measurements": {"summary": "Against measurements on dense films and bulk glasses of oxides and oxynitrides, this method's mean error, and its root-mean-square error in a change, were: density 1% low and 5% (45 cases); Young's modulus 18% low and 21% (29 cases); index 1% high and 3% (34 cases); dielectric constant κ 3% low and 37% (76 cases); Tauc gap 13% low and 23% (31 cases, and 1 with no value). Over amorphous materials of all sorts, they were 1% high and 2% for 50 bond lengths, and 1% high and 13% for 53 coordination numbers. No formation energy or thermal conductivity was compared.", "properties": {"density": {"bar": "met", "least_change_taken_as_resolved": "12%"}, "Young's modulus": {"bar": "missed, with an error in a change of 21% (23% among films), against a bar of 11% and 64% for predicting no change", "least_change_taken_as_resolved": "26%"}, "refractive index": {"bar": "missed, with an error in a change of 4.1% among films, against a bar of 3.5% and 19% for predicting no change", "least_change_taken_as_resolved": "7%"}, "dielectric constant κ": {"bar": "missed, with an error in a change of 37% (45% among films), against a bar of 15% and 90% for predicting no change", "least_change_taken_as_resolved": "57%"}, "Tauc gap": {"bar": "missed, with an error in a change of 23%, against a bar of 9% and 39% for predicting no change", "least_change_taken_as_resolved": "26%"}, "mean bond length": {"bar": "missed, with an error in a change of 2.7% among films, against a bar of 2% and 22% for predicting no change", "least_change_taken_as_resolved": "4%"}, "mean coordination number": {"bar": "missed, with an error in a change of 13% (15% among films), against a bar of 10% and 69% for predicting no change", "least_change_taken_as_resolved": "17%"}}}, "atoms_in_the_cell": {"Ge": 2, "O": 65, "Pb": 10, "Ta": 18, "Ti": 3}, "density_g_per_cm3": 7.232, "youngs_modulus_gpa": 69.947, "mean_coordination": 5.242, "mean_bond_length_angstrom": 2.089, "formation_energy_ev_per_atom": -2.643, "bulk_modulus_gpa": 45.271, "shear_modulus_gpa": 28.148, "failures": [], "structure_from_the_learned_potential": {"cubic_cell_side_angstrom": 11.583, "positions_angstrom": {"Ge": [[11.193, 3.393, 9.868], [4.888, 1.493, 2.164]], "O": [[8.763, 6.57, 3.921], [2.434, 10.134, 8.762], [5.868, 9.328, 2.073], [11.318, 2.39, 3.371], [5.03, 5.544, 10.22], [4.87, 10.253, 8.025], [10.609, 11.448, 2.845], [4.246, 1.379, 0.615], [2.744, 5.817, 8.736], [3.677, 1.978, 3.363], [0.369, 3.049, 11.379], [7.928, 1.967, 8.115], [10.524, 0.658, 0.088], [10.345, 0.752, 5.355], [1.99, 0.736, 7.138], [8.669, 6.878, 10.59], [11.576, 5.128, 9.652], [11.285, 9.393, 4.796], [8.126, 4.582, 2.185], [7.542, 1.921, 11.093], [6.433, 9.914, 4.701], [7.438, 11.382, 6.422], [0.225, 2.412, 8.519], [10.318, 9.594, 0.548], [2.622, 9.575, 5.975], [1.283, 9.521, 1.911], [7.836, 11.082, 1.261], [8.991, 8.625, 5.86], [1.468, 7.89, 10.64], [7.278, 4.386, 11.292], [8.797, 3.221, 4.46], [1.538, 0.073, 4.201], [5.038, 5.092, 7.224], [8.741, 9.146, 3.175], [1.433, 6.0, 1.105], [6.439, 7.269, 8.939], [3.058, 3.765, 10.641], [2.25, 7.525, 3.756], [7.455, 5.011, 8.789], [3.663, 10.163, 0.225], [6.141, 2.733, 2.096], [5.594, 3.111, 9.225], [6.037, 5.047, 4.038], [4.494, 0.091, 5.846], [3.106, 3.248, 7.709], [6.316, 7.719, 6.445], [7.818, 5.309, 6.092], [7.492, 9.54, 8.186], [1.376, 0.851, 1.689], [11.129, 6.689, 5.402], [1.108, 10.711, 11.066], [0.69, 4.447, 6.779], [7.998, 0.402, 3.904], [3.479, 7.755, 1.318], [0.499, 7.189, 7.961], [8.978, 2.138, 1.897], [1.872, 3.58, 2.226], [11.185, 7.472, 2.696], [6.183, 7.225, 0.303], [5.605, 0.19, 3.163], [1.771, 2.593, 5.137], [4.22, 8.437, 10.099], [9.469, 3.404, 9.797], [6.297, 9.783, 10.821], [6.128, 2.305, 5.286]], "Pb": [[3.155, 10.004, 3.746], [4.46, 3.787, 5.101], [2.292, 1.494, 11.105], [10.406, 5.585, 7.415], [1.81, 6.635, 6.136], [8.609, 11.377, 10.855], [11.412, 4.341, 1.532], [9.243, 7.754, 1.113], [9.364, 0.451, 7.501], [3.478, 4.911, 1.024]], "Ta": [[9.535, 1.707, 3.627], [4.938, 8.712, 0.57], [1.542, 7.663, 2.097], [3.187, 10.87, 7.109], [10.185, 7.849, 4.333], [7.362, 10.357, 2.836], [2.419, 9.497, 10.497], [6.611, 5.994, 7.314], [7.515, 3.051, 9.532], [7.849, 4.917, 4.038], [7.364, 9.3, 6.288], [1.686, 1.989, 3.228], [4.086, 4.337, 9.201], [11.47, 11.0, 1.006], [1.5, 2.729, 7.017], [5.83, 9.127, 9.177], [7.01, 6.133, 10.557], [6.195, 0.505, 5.117]], "Ti": [[1.238, 6.467, 9.41], [7.594, 3.106, 1.127], [11.421, 11.128, 4.446]]}}, "structure_relaxed_by_dft": {"cubic_cell_side_angstrom": 11.52, "positions_angstrom": {"Ge": [[11.076, 3.334, 9.817], [4.901, 1.478, 2.15]], "O": [[8.675, 6.582, 3.863], [2.432, 10.033, 8.718], [5.877, 9.252, 2.104], [11.276, 2.402, 3.337], [5.006, 5.516, 10.144], [4.86, 10.161, 7.936], [10.569, 11.403, 2.828], [4.285, 1.374, 0.586], [2.713, 5.805, 8.664], [3.679, 1.973, 3.336], [0.404, 2.97, 11.282], [8.003, 1.917, 8.113], [10.441, 0.675, 0.034], [10.333, 0.786, 5.335], [1.896, 0.688, 7.093], [8.699, 6.729, 10.538], [11.514, 5.059, 9.589], [11.27, 9.34, 4.757], [8.098, 4.594, 2.119], [7.426, 1.855, 11.04], [6.418, 9.887, 4.716], [7.405, 11.349, 6.45], [0.05, 2.347, 8.409], [10.254, 9.546, 0.537], [2.591, 9.476, 5.928], [1.292, 9.472, 1.835], [7.806, 11.055, 1.28], [8.971, 8.588, 5.873], [1.437, 7.832, 10.642], [7.151, 4.31, 11.221], [8.752, 3.255, 4.409], [1.576, 0.063, 4.128], [4.976, 5.075, 7.169], [8.743, 9.146, 3.215], [1.441, 5.945, 1.067], [6.445, 7.227, 8.898], [3.039, 3.753, 10.598], [2.217, 7.474, 3.713], [7.399, 4.951, 8.72], [3.659, 10.121, 0.249], [6.154, 2.721, 2.139], [5.529, 3.056, 9.111], [5.956, 5.056, 3.959], [4.441, 0.114, 5.831], [3.021, 3.197, 7.701], [6.25, 7.723, 6.448], [7.763, 5.298, 6.02], [7.503, 9.507, 8.213], [1.378, 0.857, 1.627], [11.043, 6.649, 5.377], [1.084, 10.674, 10.958], [0.657, 4.423, 6.748], [7.965, 0.442, 3.924], [3.482, 7.707, 1.321], [0.461, 7.189, 7.962], [8.977, 2.128, 1.865], [1.893, 3.571, 2.2], [11.101, 7.433, 2.652], [6.212, 7.208, 0.289], [5.595, 0.184, 3.179], [1.75, 2.561, 5.1], [4.209, 8.371, 10.064], [9.357, 3.422, 9.903], [6.252, 9.783, 10.778], [6.093, 2.341, 5.31]], "Pb": [[3.18, 9.883, 3.681], [4.393, 3.787, 5.053], [2.334, 1.472, 10.987], [10.307, 5.591, 7.388], [1.791, 6.662, 6.115], [8.505, 11.277, 10.775], [11.34, 4.281, 1.493], [9.131, 7.715, 1.102], [9.469, 0.402, 7.522], [3.507, 4.878, 1.044]], "Ta": [[9.495, 1.721, 3.623], [4.936, 8.672, 0.586], [1.497, 7.604, 2.05], [3.139, 10.788, 7.058], [10.109, 7.837, 4.31], [7.335, 10.329, 2.86], [2.403, 9.432, 10.472], [6.561, 5.967, 7.263], [7.439, 2.995, 9.482], [7.773, 4.922, 3.968], [7.34, 9.282, 6.307], [1.698, 1.969, 3.188], [4.036, 4.321, 9.129], [11.395, 10.97, 0.973], [1.42, 2.69, 6.967], [5.809, 9.079, 9.131], [6.995, 6.071, 10.49], [6.166, 0.533, 5.145]], "Ti": [[1.205, 6.426, 9.381], [7.576, 3.069, 1.113], [11.397, 11.076, 4.424]]}}, "run_times": ["melt and quench on the learned potential PET-MAD-S 1.6 (with VASP's single points, to correct its pressure), 6 runs (96 to 102 atoms): 8,726 to 9,168 s each on 4 vCPUs (AMD EPYC).", "r²SCAN+rVV10 relaxation in VASP, 6 runs (96 to 102 atoms): 1,599 to 7,457 s each on 16 vCPUs (AMD EPYC).", "r²SCAN response to a field in VASP, 4 runs (96 to 102 atoms): 2,172 to 2,923 s each on 16 vCPUs (AMD EPYC).", "r²SCAN response to a field in VASP (again, by damped steps, as the Born charges had missed their sum rule), 4 runs (96 to 102 atoms): 2,531 to 4,950 s each on 16 vCPUs (AMD EPYC, Intel Xeon).", "r²SCAN+rVV10 force constants in VASP, 4 runs (96 to 102 atoms): 1,042 to 2,173 s each on 16 vCPUs (AMD EPYC, Intel Xeon).", "r²SCAN+rVV10 elastic constants in VASP, 6 runs (96 to 102 atoms): 1,098 to 3,086 s each on 16 vCPUs (AMD EPYC).", "HSE06 levels in VASP, 4 runs (96 to 102 atoms): 269 to 531 s each on 16 vCPUs (AMD EPYC).", "r²SCAN optical spectrum in VASP, 4 runs (96 to 102 atoms): 415 to 1,358 s each on 16 vCPUs (AMD EPYC)."]}